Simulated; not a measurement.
{"formula": "LaPtGa", "space_group": "Pnma", "property": "relaxed structure and formation energy", "method": {"name": "r²SCAN", "program": "our DFT code", "known_error": "On alloys and other crystals with few anions or none in our tests, it missed measured formation enthalpies by 0.05 eV per atom and volumes by 1.5% on average."}, "notes": ["A learned potential took the relaxation's first steps, and DFT finished it. No distortion of lower symmetry was looked for, except any that an order of spins or orbitals brings, so the crystal may be unstable against one.", "The values with spin–orbit coupling rest on a further run, with no atom moved. All the others leave it out. In our tests on six compounds, our DFT code and VASP differed by 0.01 eV per atom on average in the coupling's effect on the formation energy.", "The hull is built from a list of measured and predicted phases of these elements, in the same method. Most of those were relaxed by a learned potential and then loosely by DFT, which in a few left the potential's cell as it was.", "In our tests the cohesive energies of 22 transition metals missed by 0.4 eV per atom on average, and a compound carries its elements' errors in proportion.", "The states at the Fermi level are averaged over about 0.1 eV.", "The formation energy is relative to double hcp La, fcc Pt and α-Ga."], "structure": {"cell": {"a": 7.281, "b": 4.54, "c": 7.838}, "sites": [["La", "4c", 0.0244, 0.25, 0.195], ["Pt", "4c", 0.2848, 0.25, 0.9004], ["Ga", "4c", 0.1625, 0.25, 0.5748]], "relaxed_in": "r²SCAN", "before_relaxation": {"source": "a calculated one from the Materials Project", "space_group": "Pnma", "cell": {"a": 7.292, "b": 4.56, "c": 7.79}, "sites": [["La", "4c", 0.0257, 0.25, 0.1943], ["Pt", "4c", 0.2853, 0.25, 0.8996], ["Ga", "4c", 0.1628, 0.25, 0.5751]]}}, "values": {"formation_energy_eV_per_atom": -1.123, "energy_above_hull_meV_per_atom": 0, "cohesive_energy_eV_per_atom": 5.27, "band_gap_eV": 0.0, "states_at_fermi_level_per_eV_per_atom": 0.5, "unenhanced_sommerfeld_coefficient_mJ_per_K2_per_mol_of_atoms": 1.19, "density_g_per_cm3": 10.35, "volume_Å3_per_atom": 21.59, "magnetic_order": "none", "formation_energy_with_spin_orbit_eV_per_atom": -1.112, "band_gap_with_spin_orbit_eV": 0.0, "states_at_fermi_level_with_spin_orbit_per_eV_per_atom": 0.5, "dimensions_of_bonding": 3, "is_polar": false, "nearest_neighbours_Å": {"Pt–Ga": 2.68, "La–Pt": 2.99}, "neighbours": {"La": "6 Pt at 2.99 to 3.62 Å, 6 Ga at 3.14 to 3.38 Å and 4 La (2 at 3.74 and 2 at 3.82 Å)", "Pt": "4 Ga (2 at 2.68, 1 at 2.70 and 1 at 2.76 Å) and 5 La (1 at 2.99, 2 at 3.11 and 2 at 3.28 Å)", "Ga": "4 Pt (2 at 2.68, 1 at 2.70 and 1 at 2.76 Å) and 6 La at 3.14 to 3.38 Å"}, "shortest_distances_of_other_pairs_Å": {"Ga–Ga": 3.48}, "lowest_mixture_of_other_formulas": [{"formula": "La3Pt4Ga4", "space_group": "Immm", "share_of_atoms": 0.458, "formation_energy_eV_per_atom": -1.119, "structure_is_by_analogy": true}, {"formula": "La3Pt2Ga4", "space_group": "C2/m", "share_of_atoms": 0.375, "formation_energy_eV_per_atom": -1.01, "structure_is_from": "Alexandria"}, {"formula": "LaPt", "space_group": "Cmcm", "share_of_atoms": 0.167, "formation_energy_eV_per_atom": -1.273, "structure_is_from": "the Materials Project"}], "energy_above_that_mixture_meV_per_atom": -20}, "notes_on_the_results": {"notes": ["Only estimates put some other structures of this formula higher, so one may still be lower. They rest partly on a stored DFT result in ABINIT's r²SCAN, shifted by a fit to the scale of our DFT code's r²SCAN, and partly on a structure that a learned potential relaxed, and DFT didn't. The nearest are in space groups P-62m and P2_1/c, and are estimated to lie about 20 and 45 meV per atom higher.", "The relaxed crystal is itself among the listed phases, one from the Materials Project, and the Materials Project or the COD lists a sample in its space group.", "No lower state came from starting with parallel or opposed spins."]}, "run_times": {"relaxation_and_ground_state": ["Our DFT code, r²SCAN single point, 7 runs (12 atoms): from 14 s (128 k-points, light settings) to 97 s (128 k-points, spin-polarised, light settings) on 4 vCPUs (AMD EPYC), summing to 6.2 min.", "Our DFT code, r²SCAN single point, 4 runs: from 8 s (12 atoms, 350 k-points) to 69 s (24 atoms, 64 k-points, spin-polarised, light settings) on 16 vCPUs, summing to 3.0 min.", "Our DFT code, r²SCAN relaxation (12 atoms, 160 k-points, 7 steps): 38 s on 16 vCPUs (AMD EPYC).", "Our DFT code, r²SCAN single point with band energies (12 atoms, 168 k-points, bands at 170 k-points): 26 s on 16 vCPUs (AMD EPYC).", "Our DFT code, r²SCAN single point with density of states (12 atoms, 64 k-points, 512-point k-mesh for the density of states): 21 s on 16 vCPUs (AMD EPYC).", "Our DFT code, r²SCAN+SOC single point with density of states (12 atoms, 64 k-points, 512-point k-mesh for the density of states): 5.2 min on 16 vCPUs (AMD EPYC).", "Together these used 3.0 vCPU-hours."]}}